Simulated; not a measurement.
{"formula": "RbGaAl2Br8", "space_group": "R-3", "property": "effective masses", "method": {"name": "r²SCAN+rVV10 without spin–orbit coupling or phonons, as the bare bands' conductivity masses, averaged over each edge's carriers at 300 K", "program": "The DFT code and BoltzTraP2 26.3.1", "known_error": "We have no test on bands as narrow as its holes', whose masses depend strongly on the functional, and whose real carriers often hop as small polarons, while in our tests the electrons' masses of 12 semiconductors were 8% off HSE06's."}, "notes": ["A carrier's mass is the harmonic mean over directions.", "The distance to the next band is the least at one k-point, among the states within 0.1 eV of the edge.", "Coordinates of k are in the reciprocal axes of the conventional cell.", "The remaining notes are on the crystal's structure and ground state.", "The gap of a halide in r²SCAN+rVV10 is typically 25 to 35% too narrow, by our tests."], "values": {"electron_mass_mₑ": 0.54, "electron_masses_by_direction_mₑ": {"in the ab plane": 0.44, "along c": 0.94}, "electron_density_of_states_mass_mₑ": 0.55, "effective_density_of_conduction_states_at_300_K_per_cm3": 1e+19, "conduction_bottom_at": "zone-boundary point k = (0, 0, 1.5)", "distance_to_the_next_conduction_band_eV": 0.46, "hole_mass_mₑ": 3.3, "hole_masses_by_direction_mₑ": {"in the ab plane": 2.5, "along c": 11}, "hole_density_of_states_mass_mₑ": 8.7, "effective_density_of_valence_states_at_300_K_per_cm3": 6.4e+20, "valence_top_at": "near k = (0.13, 0.13, 0.03)", "distance_to_the_next_valence_band_eV": 0.67}, "structure": {"cell": {"a": 6.859, "c": 28.846}, "sites": [["Rb", "3a", 0, 0, 0], ["Ga", "3b", 0, 0, 0.5], ["Al", "6c", 0, 0, 0.255], ["Br", "6c", 0, 0, 0.3347], ["Br", "18f", -0.0039, 0.3699, 0.4378]], "relaxed_in": "r²SCAN+rVV10", "starting_structure": "a calculated one from the Alexandria database"}, "ground_state": {"method": "r²SCAN+rVV10", "program": "dft", "energy_above_hull_meV_per_atom": 9, "magnetic_order": "none"}, "run_times": {"this_property": ["r²SCAN+rVV10 single point with band energies, 5 runs (12 atoms, 25 k-points): from 6 s (bands at 35 k-points) to 17 s (bands at 320 k-points) on 16 vCPUs, summing to 60 s.", "r²SCAN+rVV10 single point with band energies (12 atoms, 25 k-points, bands at 1 k-point): 8 s on 4 vCPUs (Intel Xeon).", "BoltzTraP2, band interpolation and Boltzmann transport (12 atoms, 3 bands, 524 irreducible k-points): 5 s on 4 vCPUs (AMD EPYC).", "Together these used 17 vCPU-minutes."]}}